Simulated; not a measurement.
{"formula": "YCoP", "space_group": "P6_3/mmc", "property": "Bader charges", "method": {"name": "r²SCAN, with Bader's analysis of the density", "program": "our DFT code", "known_error": "In our tests on over 100 crystals, our DFT code's and VASP's mean charges of an element differed by 0.01 e in the median, and by about 0.3 e at most, in perchlorates, where our DFT code's match a calculation with all the electrons."}, "notes": ["A Bader charge is not an oxidation state: in a salt it's usually smaller, and in an alloy it also counts how the atoms share the space.", "Our own script averages the atoms' charges, and gives any maximum of the density on a bond between two like atoms of a non-metal or metalloid to those atoms.", "Electrons between the atoms, as in an electride, count as an atom's unless the density has a maximum there.", "The remaining notes are on the crystal's structure and ground state.", "r²SCAN puts the magnetic metals Cr, Fe and Co too low in energy beside many of their compounds, so one that has been made can seem unstable, most of all where that element is among its competing phases.", "r²SCAN can give a metal moments that are too large, or that the real one lacks, and can choose the wrong order."], "caution": "The crystal's structure or ground state is in some doubt; see the notes after the results.", "structure": {"cell": {"a": 3.825, "c": 15.955}, "sites": [["Y", "2a", 0, 0, 0], ["Y", "2b", 0, 0, 0.25], ["Co", "4f", "1/3", "2/3", 0.1277], ["P", "4f", "1/3", "2/3", 0.624]], "relaxed_in": "r²SCAN", "starting_structure": "a guess, made by putting other elements into another crystal's structure, and relaxing or resizing it with learned potentials"}, "values": {"mean_charges_e": {"Y": 1.75, "Co": -0.5, "P": -1.25}, "mean_basin_volumes_Å3": {"Y": 14.5, "Co": 15.6, "P": 20.4}}, "ground_state": {"method": "r²SCAN", "program": "our DFT code", "energy_above_hull_meV_per_atom": 169, "magnetic_order": "ferromagnetic", "kind_of_order_is_decided_in_this_method": false}, "notes_on_the_results": {"notes": ["The remaining notes are on the crystal's structure and ground state.", "Another structure of this formula, one from Alexandria in space group I4_1md, lies 6 meV per atom below the crystal.", "The magnetic order is undecided, since the lowest states are too close to rank with confidence."]}, "run_times": {"this_property": ["Our DFT code, r²SCAN single point with Bader charges (12 atoms, 676 k-points, spin-polarised): 38 s on 16 vCPUs (Intel Xeon)."]}}